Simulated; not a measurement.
{"material": "amorphous SiO₂/largely crystalline HfO₂ with an oxide layer of 50% Sm and 50% Ti", "family": "dipole layers between amorphous silica and largely crystalline hafnia", "design": {"dopant": "Ti", "codopant": "Sm", "share": 50}, "added_cations_1e14_per_cm2": {"Sm": 3.63, "Ti": 3.63}, "method": "Learned potentials made this structure. NEP89 quenched the two films, and PET-MAD relaxed them, and then, with every mass set to 25 u, melted the middle of the stack at 5000 K, held it at 3200 K for 4.5 ps, cooled it to 1400 K in 9 ps and then to 100 K, and relaxed it. r²SCAN in our DFT code at 500 eV (PAW, Γ point, dipole correction) then relaxed it for up to 12 steps, towards 0.12 eV/Å. Atoms tagged 0 stayed where the potentials put them, and those tagged 2 moved as one body. The undoped stacks' and crystalline oxides' values were calculated beforehand in our DFT code, with the same PAW files. A threshold shift is the vacuum step of a blank, which is the same stack with a layer of HfO₂, less this stack's. The learned potential is poor for open 4f shells, so it melted Y in place of Sm, and only the DFT relaxation tells the two apart. There Sm is trivalent, with its 4f electrons held in the core, so their levels are left out of the gap.", "check_against_measurements": "This method missed its check: for six elements, differences between mean shifts were 0.32 V off, where 0.25 was allowed and predicting no change gives 0.44. That supports a large change's direction, and not its size. The other quantities are unchecked. No measured shift was compared for Sm. Measured with Ti alone, in other stacks: about +0.25 V for 1 nm of its oxide (Maeng et al., Applied Physics Letters 96, 082905, 2010).", "limits": "There is no silicon channel, gate metal or fixed charge, and the layer was put at the interface by hand. The potentials have no explicit long-range electrostatics. PET-MAD's energies favour large dipoles more than r²SCAN's do, so it probably exaggerates differences between layers. The slab's free faces can set its gap. The melt's height is fixed by an assumed volume for each oxide, which the added thickness mostly repeats.", "note": "This is one small glass. Its step scatters from glass to glass by 0.6 to 1.2 V, depending on the layer, so only the mean of many is a prediction. A state's shares are as our DFT code divides it among the atoms, and another division would give other shares.", "caution": "Some of these results are doubtful; see the notes after them.", "zero_of_the_shifts": "The blank only adds HfO₂ to HfO₂, which should shift nothing, yet its vacuum step lies 0.26 ± 0.05 V from that of the stack with no layer, for an unknown cause. So the zero of these shifts is unsure by about that much, and those from the blank were mostly more negative than the measured ones. This layer's mean shift is negative from the blank and positive from the stack with no layer, so the calculation doesn't show which way it moves a threshold.", "threshold_shift_of_all_cells_V": {"mean": -0.202, "standard_error": 0.065, "cells": 126, "mean_from_the_stack_with_no_layer": 0.062}, "r2SCAN": {"vacuum_step_hafnia_less_silica_eV": -2.061, "slab_gap_eV": 3.23, "highest_filled_state_shares": {"O": 0.95, "Si": 0.04, "Hf": 0.0, "Sm": 0.01, "Ti": 0.0}, "lowest_empty_state_shares": {"O": 0.22, "Si": 0.01, "Hf": 0.02, "Sm": 0.01, "Ti": 0.74}, "threshold_shift_V": 0.665, "largest_force_left_eV_per_angstrom": 0.095, "dopants": {"Sm": {"effective_coordination_number": 5.34, "oxygen_bond_angstrom": 2.297, "share_of_its_oxygens_on_Si": 0.65, "share_of_its_oxygens_on_Hf": 0.35}, "Ti": {"effective_coordination_number": 4.21, "oxygen_bond_angstrom": 1.853, "share_of_its_oxygens_on_Si": 0.38, "share_of_its_oxygens_on_Hf": 0.56}}, "Si_O_Si_bridges": 39, "oxygens_on_one_Si": 18, "O_O_bonds": 0}, "structure_from_the_learned_potentials": {"cell_angstrom": [10.5, 10.5, 29.0], "elements": "O O Si O Si O O O O O Si Si O O O O O O O Si O O Si O O O O O Si O O O O Si O Si O Si O O Si O O O Si O O O Si O Si Si Si Si Si O O O O O O O O O Si Si Si Si O Si O Si O O O Hf O O O O O O O Hf Hf O O O O O Hf Hf O O O O O O Hf Hf O O Hf O Hf O O Hf Hf O Hf Hf O O Hf O Hf O O Hf O O O O O O Hf O Hf O O Hf O O O Hf O Hf Hf O O Hf Hf O O O O Sm O Sm Ti O O O O O O O O Ti Sm O Sm O Ti Ti", "tags": "1110110010000111110001001100101010111010100110110100000000110000011111112122121211122221112122111121111112211221122212222121222211221112112221121111111111111111111111", "positions_angstrom": [[4.273, 2.216, 11.957], [10.298, 4.19, 9.395], [2.102, 0.579, 9.48], [2.556, 7.418, 8.669], [9.059, 8.658, 13.34], [9.88, 9.985, 17.814], [2.048, 0.667, 7.842], [3.734, 3.728, 5.909], [1.556, 9.571, 9.807], [0.396, 8.59, 7.625], [4.088, 7.032, 8.319], [5.14, 9.681, 6.79], [4.251, 5.845, 7.231], [3.295, 10.286, 15.442], [5.432, 10.401, 11.931], [7.244, 1.457, 13.456], [0.221, 7.359, 9.928], [1.949, 6.615, 11.705], [7.866, 5.01, 7.52], [4.957, 4.532, 6.593], [5.914, 10.472, 7.991], [8.151, 0.056, 9.35], [1.022, 4.642, 8.482], [4.654, 8.32, 7.529], [6.095, 1.637, 10.12], [6.414, 8.824, 10.157], [7.579, 8.41, 7.82], [7.849, 2.363, 8.259], [0.751, 6.672, 18.974], [9.134, 9.117, 5.748], [10.367, 8.373, 12.361], [1.551, 3.405, 7.57], [6.734, 4.427, 9.846], [1.189, 8.236, 8.973], [7.741, 8.97, 12.431], [0.342, 7.031, 11.514], [6.538, 5.883, 11.892], [7.139, 3.821, 8.339], [4.249, 5.226, 11.438], [9.204, 5.132, 5.377], [2.616, 5.235, 11.148], [6.347, 9.361, 5.714], [3.873, 10.435, 6.117], [2.257, 4.964, 9.587], [6.237, 9.002, 11.777], [7.524, 7.031, 5.633], [10.034, 1.403, 12.848], [1.282, 1.679, 10.28], [2.306, 0.413, 6.258], [3.682, 0.582, 9.959], [7.704, 5.474, 5.971], [7.001, 9.549, 8.815], [0.225, 5.644, 5.764], [2.143, 3.384, 6.029], [7.676, 8.526, 6.195], [5.615, 3.677, 7.81], [6.231, 4.824, 5.564], [2.024, 1.841, 5.525], [5.08, 6.57, 9.526], [8.462, 2.075, 11.011], [0.423, 7.21, 5.308], [0.58, 5.734, 7.358], [1.295, 9.807, 5.593], [1.266, 4.502, 5.2], [0.193, 8.676, 6.033], [5.716, 5.494, 10.571], [8.554, 2.027, 12.712], [7.649, 1.547, 9.697], [9.956, 5.766, 11.932], [6.404, 1.603, 14.858], [8.798, 3.573, 13.032], [4.835, 1.066, 10.968], [9.187, 6.869, 21.966], [8.882, 7.352, 14.298], [7.438, 9.622, 23.739], [5.69, 8.333, 23.36], [4.094, 0.308, 20.175], [2.192, 4.349, 21.776], [4.008, 8.279, 19.661], [3.942, 1.939, 23.798], [6.806, 2.973, 19.475], [2.045, 5.828, 18.308], [7.511, 5.435, 20.18], [9.194, 3.09, 23.364], [0.439, 0.505, 22.265], [5.696, 4.341, 21.779], [0.443, 1.939, 23.793], [4.157, 3.104, 19.7], [0.472, 3.081, 19.597], [10.04, 6.968, 17.911], [9.188, 8.334, 23.358], [8.913, 3.617, 19.628], [3.935, 9.623, 23.734], [7.439, 7.181, 23.786], [3.634, 7.202, 14.47], [2.333, 0.407, 18.091], [0.799, 1.268, 16.19], [5.969, 6.92, 18.871], [7.439, 5.75, 22.259], [5.385, 1.521, 19.142], [8.001, 8.34, 19.648], [2.139, 2.963, 17.728], [5.993, 8.871, 19.875], [9.069, 1.679, 18.895], [3.941, 6.876, 18.191], [3.937, 7.183, 23.785], [3.939, 4.378, 23.731], [2.268, 4.047, 19.464], [8.034, 6.631, 18.471], [0.435, 9.624, 23.73], [3.938, 5.752, 22.259], [5.631, 4.64, 19.595], [0.538, 0.269, 20.09], [7.444, 1.937, 23.8], [3.94, 0.505, 22.272], [0.441, 4.38, 23.727], [5.451, 4.161, 15.705], [5.693, 9.592, 21.781], [2.19, 6.872, 21.962], [5.694, 3.087, 23.366], [2.192, 1.619, 21.977], [4.753, 1.926, 17.326], [5.689, 6.865, 21.969], [1.049, 8.072, 19.685], [2.187, 9.595, 21.776], [9.192, 4.344, 21.776], [2.192, 3.091, 23.362], [5.693, 1.616, 21.984], [2.376, 9.56, 19.559], [7.16, 0.266, 20.17], [9.19, 1.62, 21.98], [7.441, 0.502, 22.273], [0.336, 5.569, 20.096], [5.882, 9.979, 18.19], [4.956, 4.966, 17.521], [2.188, 8.335, 23.355], [3.877, 5.602, 20.057], [3.002, 1.561, 16.388], [0.439, 5.754, 22.254], [7.444, 4.378, 23.734], [9.184, 9.595, 21.779], [9.083, 10.163, 19.601], [0.544, 1.472, 18.182], [0.44, 7.184, 23.781], [5.327, 7.945, 12.599], [6.997, 2.902, 15.679], [4.845, 7.996, 16.571], [0.842, 0.351, 14.24], [4.055, 4.578, 14.192], [9.839, 8.487, 16.219], [2.929, 8.542, 15.68], [2.112, 3.999, 12.114], [6.417, 0.108, 15.507], [2.537, 8.215, 17.479], [1.224, 8.704, 15.106], [4.864, 2.249, 14.713], [9.373, 9.818, 14.425], [6.23, 5.716, 14.657], [7.66, 8.011, 16.892], [4.849, 6.385, 13.488], [0.129, 3.217, 11.221], [2.339, 2.136, 14.336], [8.183, 5.574, 13.212], [8.594, 4.73, 18.064], [3.418, 3.073, 13.289], [6.224, 9.139, 16.599]]}, "structure_after_r2SCAN": {"cell_angstrom": [10.5, 10.5, 29.0], "elements": "O O Si O Si O O O O O Si Si O O O O O O O Si O O Si O O O O O Si O O O O Si O Si O Si O O Si O O O Si O O O Si O Si Si Si Si Si O O O O O O O O O Si Si Si Si O Si O Si O O O Hf O O O O O O O Hf Hf O O O O O Hf Hf O O O O O O Hf Hf O O Hf O Hf O O Hf Hf O Hf Hf O O Hf O Hf O O Hf O O O O O O Hf O Hf O O Hf O O O Hf O Hf Hf O O Hf Hf O O O O Sm O Sm Ti O O O O O O O O Ti Sm O Sm O Ti Ti", "tags": "1110110010000111110001001100101010111010100110110100000000110000011111112122121211122221112122111121111112211221122212222121222211221112112221121111111111111111111111", "positions_angstrom": [[4.275, 2.24, 11.718], [10.258, 4.179, 9.322], [2.17, 0.532, 9.459], [2.556, 7.418, 8.669], [9.05, 8.665, 13.22], [9.936, 9.913, 17.591], [2.048, 0.667, 7.842], [3.734, 3.728, 5.909], [1.547, 9.559, 9.819], [0.396, 8.59, 7.625], [4.088, 7.032, 8.319], [5.14, 9.681, 6.79], [4.251, 5.845, 7.231], [3.37, 10.149, 15.144], [5.319, 10.34, 11.946], [7.257, 1.378, 13.142], [0.213, 7.308, 9.862], [1.974, 6.697, 11.647], [7.866, 5.01, 7.52], [4.957, 4.532, 6.593], [5.914, 10.472, 7.991], [8.194, 0.027, 9.323], [1.022, 4.642, 8.482], [4.654, 8.32, 7.529], [6.15, 1.514, 10.106], [6.39, 8.84, 10.15], [7.579, 8.41, 7.82], [7.849, 2.363, 8.259], [0.791, 6.531, 18.691], [9.134, 9.117, 5.748], [10.326, 8.392, 12.2], [1.551, 3.405, 7.57], [6.742, 4.416, 9.84], [1.189, 8.236, 8.973], [7.729, 9.057, 12.376], [0.348, 7.022, 11.45], [6.573, 5.763, 11.909], [7.139, 3.821, 8.339], [4.281, 5.252, 11.433], [9.204, 5.132, 5.377], [2.64, 5.301, 11.159], [6.347, 9.361, 5.714], [3.873, 10.435, 6.117], [2.227, 4.945, 9.628], [6.218, 8.996, 11.772], [7.524, 7.031, 5.633], [10.013, 1.113, 12.457], [1.482, 1.658, 10.331], [2.306, 0.413, 6.258], [3.756, 0.424, 9.862], [7.704, 5.474, 5.971], [7.001, 9.549, 8.815], [0.225, 5.644, 5.764], [2.143, 3.384, 6.029], [7.676, 8.526, 6.195], [5.615, 3.677, 7.81], [6.231, 4.824, 5.564], [2.024, 1.841, 5.525], [5.094, 6.564, 9.525], [8.47, 2.196, 10.877], [0.423, 7.21, 5.308], [0.58, 5.734, 7.358], [1.295, 9.807, 5.593], [1.266, 4.502, 5.2], [0.193, 8.676, 6.033], [5.743, 5.482, 10.552], [8.632, 1.905, 12.518], [7.686, 1.518, 9.643], [10.044, 5.715, 11.903], [6.453, 1.443, 14.553], [9.064, 3.354, 13.05], [4.852, 0.986, 10.888], [9.189, 6.773, 21.67], [8.925, 7.332, 14.144], [7.439, 9.525, 23.443], [5.692, 8.236, 23.063], [4.145, 0.204, 19.876], [2.193, 4.253, 21.48], [3.965, 8.236, 19.188], [3.943, 1.843, 23.502], [6.8, 2.904, 19.155], [2.05, 5.654, 18.027], [7.519, 5.366, 19.881], [9.195, 2.994, 23.068], [0.441, 0.409, 21.969], [5.697, 4.244, 21.483], [0.445, 1.843, 23.497], [4.164, 3.001, 19.424], [0.453, 3.001, 19.267], [10.042, 6.815, 17.693], [9.19, 8.237, 23.062], [8.904, 3.541, 19.293], [3.936, 9.527, 23.438], [7.44, 7.085, 23.49], [3.649, 6.925, 14.194], [2.352, 0.24, 17.795], [0.877, 1.046, 15.87], [5.954, 6.861, 18.57], [7.441, 5.654, 21.963], [5.401, 1.471, 18.814], [7.97, 8.303, 19.34], [2.152, 2.795, 17.45], [5.941, 8.823, 19.536], [9.058, 1.603, 18.564], [3.92, 6.758, 17.807], [3.938, 7.087, 23.489], [3.941, 4.282, 23.435], [2.273, 3.909, 19.165], [8.019, 6.586, 18.166], [0.436, 9.528, 23.434], [3.939, 5.656, 21.963], [5.624, 4.589, 19.325], [0.533, 0.195, 19.82], [7.445, 1.841, 23.504], [3.942, 0.409, 21.975], [0.443, 4.284, 23.431], [5.478, 3.872, 15.607], [5.695, 9.495, 21.485], [2.192, 6.775, 21.665], [5.695, 2.991, 23.07], [2.194, 1.523, 21.681], [4.788, 1.996, 16.987], [5.691, 6.769, 21.673], [1.175, 7.953, 19.31], [2.188, 9.499, 21.48], [9.193, 4.248, 21.48], [2.194, 2.995, 23.066], [5.694, 1.52, 21.688], [2.369, 9.532, 19.354], [7.128, 0.215, 19.871], [9.192, 1.524, 21.684], [7.442, 0.406, 21.976], [0.349, 5.479, 19.837], [5.896, 9.934, 17.845], [4.938, 4.873, 17.311], [2.19, 8.239, 23.059], [3.876, 5.529, 19.784], [3.006, 1.389, 16.059], [0.44, 5.658, 21.958], [7.446, 4.281, 23.438], [9.185, 9.498, 21.483], [9.053, 10.12, 19.318], [0.544, 1.353, 17.834], [0.441, 7.088, 23.485], [5.433, 7.865, 12.605], [7.074, 2.688, 15.424], [4.878, 7.896, 16.261], [1.005, 0.156, 13.737], [4.173, 4.411, 14.125], [10.155, 8.382, 15.997], [3.004, 8.35, 15.233], [2.176, 4.092, 12.155], [6.479, -0.058, 15.161], [2.406, 7.858, 16.881], [1.363, 8.526, 14.518], [4.917, 2.056, 14.417], [9.458, 9.792, 14.304], [6.304, 5.525, 14.64], [7.735, 7.952, 16.616], [5.029, 6.197, 13.382], [0.22, 3.24, 11.19], [2.368, 2.061, 14.113], [8.285, 5.379, 13.285], [8.55, 4.654, 17.736], [3.482, 3.021, 13.129], [6.282, 9.019, 16.288]]}, "notes_on_the_results": {"known_limit": "Where our DFT code holds a lanthanide's 4f shell in the core, it uses pslibrary's PAW files with an added f projector. That projector was set by agreement with VASP, so a repeat in VASP isn't wholly independent. "}, "run_times": ["melt and quench of 2 cells with the learned potential PET-MAD, 64 runs (166 atoms): 2,433 to 7,972 s each on 4 vCPUs (AMD EPYC, Intel Xeon).", "r²SCAN relaxation in our DFT code, 128 runs (166 atoms): 126 to 1,040 s each on 16 vCPUs (AMD EPYC, Intel Xeon).", "HSE06 single point in our DFT code, 4 runs (166 atoms): 474 to 921 s each on 16 vCPUs (AMD EPYC)."]}